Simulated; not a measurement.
{"formula": "Bi2MgO4", "space_group": "P4_2/mbc", "property": "large polarons", "method": {"name": "r²SCAN, by Fröhlich's model and Feynman's solution of it, from the band masses, the Born charges and the vibrations at Γ", "program": "dft", "known_error": "In our tests on six simple semiconductors and halides, the electrons' coupling lay within 20% of the value that follows from measurements in five (listed by Devreese, arXiv:cond-mat/0004497) and was half of it in CuCl (whose measured phonon we took from memory), and holes, edges of d or f bands and compounds of Pb, Bi or Po weren't tested."}, "notes": ["Spin–orbit coupling is left out. Where an edge is made of the levels of Bi, other than s levels, it can change that carrier's mass severalfold, and the other values change with the mass.", "Masses are in electron masses, at the polar phonons' energy from each band edge, and α is the Fröhlich coupling. The model leaves out short-range forces, which can trap a carrier whatever its α.", "The remaining notes are on the crystal's structure and ground state.", "With spin–orbit coupling a gap in r²SCAN is usually too narrow, so it needn't be nearer the real one than the gap without."], "caution": "Some of these results are doubtful; see the notes after them.", "values": {"electron_frohlich_coupling": 3.49, "electron_polaron_binding_meV": 158, "electron_polaron_mass_m_e": null, "hole_frohlich_coupling": 4.22, "hole_polaron_binding_meV": 189, "hole_polaron_mass_m_e": 7.4, "mean_longitudinal_polar_phonon_meV": 42}, "structure": {"cell": {"a": 8.553, "c": 6.183}, "sites": [["Bi", "8h", 0.1612, 0.1697, 0], ["Mg", "4d", 0, 0.5, 0.25], ["O", "8g", 0.173, 0.673, 0.25], ["O", "8h", 0.1392, 0.4085, 0]], "relaxed_in": "r²SCAN", "starting_structure": "a guess, made by putting other elements into another crystal's structure, and relaxing or resizing it with learned potentials"}, "ground_state": {"method": "r²SCAN", "program": "dft", "energy_above_hull_meV_per_atom": 10, "magnetic_order": "none"}, "notes_on_the_results": {"notes": ["ε∞ is 4.59 and ε₀ is 12.7, and 1/ε∞ − 1/ε₀, as a mean over directions, is 0.137. The longitudinal polar modes that screen most lie between 11 and 85 meV. One mean stands for them only roughly.", "Electrons, at Γ: the conductivity mass is 1.2, and α uses ⟨√m⟩² = 1.8. Summed over the polar modes, α is 3.49, and with a mean phonon of 43 meV the length √(ħ/2mω) is 7.0 Å. The polaron is bound by 158 meV, and its mass is 7.0. With the band's anisotropy, the coupling is taken to add to the polaron's mass as α = 5.80 would in a round band. By direction and band, the masses run from about 0.42 to 6.4 or more, so one mass stands for them only roughly. The polaron's mass counts as no value, since at so strong a coupling it rises steeply with any error in α, and the carrier may trap itself.", "Holes, at Γ: the conductivity mass is 2.3, and α uses ⟨√m⟩² = 2.4, over 2 bands. Summed over the polar modes, α is 4.22, and with a mean phonon of 42 meV the length √(ħ/2mω) is 6.1 Å. The polaron is bound by 189 meV, and its mass is 7.4. The bands' mixing, which is left out, would make the polaron heavier. By direction and band, the masses run from about 0.80 to 5.5 or more, so one mass stands for them only roughly.", "The remaining notes are on the crystal's structure and ground state.", "Learned potentials relaxed some other structures of this formula and put them higher, and DFT didn't calculate them, so one may still be lower.", "Without spin–orbit coupling, a wide gap in r²SCAN of an oxide of Bi is typically within about 10% of the measured edge of absorption."]}, "run_times": {"this_property": ["r²SCAN DFPT Γ-point phonons, permittivity and Born charges with their ground state (28 atoms, 54 k-points, further k-points of its own for the field's response): 85 s on 16 vCPUs (AMD EPYC).", "r²SCAN single point with band energies (28 atoms, 24 k-points, bands at 49 k-points): 27 s on 16 vCPUs (Intel Xeon).", "Together these used 30 vCPU-minutes."]}}